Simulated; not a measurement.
{"formula": "CrVI4", "space_group": "P-1", "property": "orbital make-up of the electronic states", "method": {"name": "r²SCAN+U+rVV10 (U = 1 eV on Cr and 1 eV on V), with Löwdin's projections of the states", "program": "our DFT code", "known_error": "In our tests on eleven compounds of Cr to Ni, VASP's U, which acts on other orbitals than our DFT code's, gave the d states 1 to 9 points more of the valence edge, in one made the lowest empty state another band's, and moved the d states' centre up by up to 0.4 eV and the anion's p down by up to 0.6 in the five where those were compared, while another choice of orbitals often changes a share by 10 to 60% of itself."}, "notes": ["Our DFT code projects the states on free atoms' orbitals, made orthogonal by Löwdin's method, and our own script averages over energy, so counts and shares are approximate.", "A shell's centre is the mean energy of the middle 80% of its filled states, over all its element's atoms, and its marks are the means around their 10% and 90% points. Its count includes its share of the bonds, so a formally empty shell has one too.", "Energies are from the valence-band top, and states are counted down to −17 eV. A shell may have gaps between its marks, so its centre is a mean and needn't be a level. Weight in a distant band can pull a mark far out, and the centre too.", "The U lowers the filled states of the shell that it acts on and raises the empty ones, so these figures depend on its size.", "The shares of the highest filled and the lowest empty state are means over any states that are degenerate with them. Those within 0.3 eV can differ, since a flatter band nearby can outweigh that state.", "The rest of the states lies in shells that aren't named, such as most elements' outer s, or in no orbital, as between the atoms. Most metals' empty p shells aren't projected on, so their neighbours' counts and shares take in part of that weight.", "These states are calculated without spin–orbit coupling, which would split I 5p.", "The remaining notes are on the crystal's structure and ground state.", "In our tests on five chlorides and bromides, the gap in r²SCAN with a U was up to 1.5 eV too narrow.", "r²SCAN+U+rVV10 can choose the wrong magnetic order, or give one to a crystal that really has none.", "With a U, an order of the d orbitals can distort a crystal far more than it really does."], "caution": "The crystal's structure or ground state is in some doubt; see the notes after the results.", "values": {"filled_shells": {"Cr 3d": {"electrons_per_atom": 4.7, "centre_eV": -2.19, "lower_mark_eV": -3.9, "upper_mark_eV": -0.7}, "V 3d": {"electrons_per_atom": 3.7, "centre_eV": -1.47, "lower_mark_eV": -3.6, "upper_mark_eV": -0.8}, "I 5p": {"electrons_per_atom": 5.4, "centre_eV": -3.1, "lower_mark_eV": -4.6, "upper_mark_eV": -1.6}}, "shares_within_0.3_eV_of_the_valence_band_top_percent": {"I 5p": 46, "Cr 3d": 46, "V 3d": 5, "the rest": 3}, "shares_within_0.3_eV_of_the_conduction_band_bottom_percent": {"Cr 3d": 59, "I 5p": 35, "V 3d": 1, "the rest": 4}, "shares_of_the_highest_filled_state_percent": {"I 5p": 49, "Cr 3d": 44, "V 3d": 5, "the rest": 2}, "shares_of_the_lowest_empty_state_percent": {"Cr 3d": 59, "I 5p": 34, "V 3d": 2, "the rest": 5}}, "structure": {"cell": {"a": 7.827, "b": 8.042, "c": 8.125, "alpha": 104.77, "beta": 117.05, "gamma": 105.05}, "sites": [["Cr", "2i", 0.2494, 0.2482, 0.2491], ["V", "2i", 0.2511, 0.7524, 0.2513], ["I", "2i", 0.0253, 0.0697, 0.7784], ["I", "2i", 0.0431, 0.5932, 0.8113], ["I", "2i", 0.4548, 0.906, 0.6907], ["I", "2i", 0.4772, 0.4307, 0.7211]], "relaxed_in": "r²SCAN+U+rVV10 (U = 1 eV on Cr and 1 eV on V)", "starting_structure": "a calculated one from the Alexandria database"}, "ground_state": {"method": "r²SCAN+U+rVV10", "program": "our DFT code", "energy_above_hull_meV_per_atom": 9, "magnetic_order": "antiferromagnetic", "kind_of_order_is_decided_in_this_method": false}, "notes_on_the_results": {"notes": ["The remaining notes are on the crystal's structure and ground state.", "The crystal's relaxation began in space group C2/m with 6 atoms in the primitive cell, and didn't keep that symmetry.", "The magnetic order is undecided, since the lowest states are too close to rank with confidence.", "The gap depends on the order: in r²SCAN+U+rVV10 and on the same k-points, another state, with a net moment of 7.0 μB per formula unit, has a gap that is 0.45 eV narrower.", "Against the structure on which the magnetic orders were first compared, the lowest one's relaxation strains the crystal by up to 2.9% and shifts atoms by up to 0.12 Å.", "The electrons with a U may settle in several states, and this is the lowest that a search found in this cell."]}, "run_times": {"this_property": ["Our DFT code, r²SCAN+U+rVV10 single point with density of states (24 atoms, 60 k-points, 256-point k-mesh for the density of states, spin-polarised): 8.5 min on 16 vCPUs (Intel Xeon)."]}}